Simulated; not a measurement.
{"formula": "KFeH4P4O14", "space_group": "P-1", "property": "Bader charges", "method": {"name": "r²SCAN+U+rVV10 (U = 2.5 eV on Fe), with Bader's analysis of the density", "program": "our DFT code", "known_error": "In our tests on over 100 crystals, our DFT code's and VASP's mean charges of an element differed by 0.01 e in the median, and by about 0.3 e at most, in perchlorates, where our DFT code's match a calculation with all the electrons."}, "notes": ["Sites are numbered by element in the order of the structure's list, and are given only where an element's atoms differ by 0.05 e or more.", "A Bader charge is not an oxidation state: in a salt it's usually smaller, and in an alloy it also counts how the atoms share the space.", "Our own script averages the atoms' charges, and gives any maximum of the density on a bond between two like atoms of a non-metal or metalloid to those atoms.", "The remaining notes are on the crystal's structure and ground state.", "In our tests on oxides, the gap in r²SCAN with a U missed measured ones by 0.5 eV on average, and was about as often too wide as too narrow.", "r²SCAN+U+rVV10 can choose the wrong magnetic order, or give one to a crystal that really has none."], "values": {"mean_charges_e": {"K": 0.9, "Fe": 2.08, "H": 0.68, "P": 3.89, "O": -1.52}, "charges_of_unlike_sites_e": {"O1": -1.52, "O2": -1.52, "O3": -1.52, "O4": -1.51, "O5": -1.48, "O6": -1.6, "O7": -1.48}, "mean_basin_volumes_Å3": {"K": 19.9, "Fe": 7.3, "H": 1.2, "P": 2.8, "O": 15.9}}, "structure": {"cell": {"a": 4.953, "b": 7.377, "c": 7.704, "alpha": 82.73, "beta": 83.56, "gamma": 75.21}, "sites": [["K", "1a", 0, 0, 0], ["Fe", "1c", 0, 0.5, 0], ["H", "2i", 0.115, 0.7897, 0.4205], ["H", "2i", 0.3096, -0.0082, 0.6147], ["P", "2i", 0.3192, 0.2332, 0.32], ["P", "2i", 0.4184, 0.611, 0.2371], ["O", "2i", 0.1762, 0.2657, 0.1518], ["O", "2i", 0.1711, 0.1566, 0.482], ["O", "2i", 0.2596, 0.6361, 0.0751], ["O", "2i", 0.2716, 0.4096, 0.7992], ["O", "2i", 0.3016, 0.7797, 0.3474], ["O", "2i", 0.3578, 0.433, 0.3613], ["O", "2i", 0.3799, 0.8939, 0.7147]], "relaxed_in": "r²SCAN+U+rVV10 (U = 2.5 eV on Fe)", "starting_structure": "a calculated one from the Open Quantum Materials Database"}, "ground_state": {"method": "r²SCAN+U+rVV10", "program": "our DFT code", "energy_above_hull_meV_per_atom": 0, "magnetic_order": "antiferromagnetic"}, "run_times": {"this_property": ["Our DFT code, r²SCAN+U+rVV10 single point with Bader charges (48 atoms, 90 k-points, spin-polarised): 2.1 min on 16 vCPUs (AMD EPYC)."]}}